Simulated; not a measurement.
{"formula": "CsNaTe", "space_group": "P4/nmm", "property": "point defect", "of": {"defect": "interstitial Cs"}, "method": {"name": "r²SCAN+rVV10 supercell at one k-point, searched from several starting structures in PBEsol, corrected for its size, and set against HSE06's band edges", "program": "VASP 6.6.1, with our DFT code for the band edges and the permittivity, and pydefect 0.10.1 for the correction"}, "notes": ["Charges from +1 to −1 were calculated, in a supercell of 48 atoms whose images lie 13.6 Å apart. There, at one mean-value k-point, away from Γ, VASP relaxed six defect structures with PBEsol, and then, with r²SCAN+rVV10, the best at each charge that the defect held. A relaxation stops, often at its first step in the second functional, once it is predicted to gain under 4 meV more in the first or 8 meV in the second, and that gain is counted. One that runs out of steps may have up to 50 meV left. The size correction (after Kumagai and Oba) uses a static permittivity of 7.3 to 7.6 by axis.", "Only its likeliest places were calculated, so a lower one may have been missed. Only the nearest neighbours are listed, so longer bonds may be left out. HSE06 often makes so wide a gap too narrow, by a few tenths of an eV or, in the widest, by over 2 eV, so levels may lie further from one edge or both than is given, and one just inside the true gap may be missed. The edges' error also passes into the formation energies of charged states, and of those with a shallow or localised carrier.", "The remaining notes are on the crystal's structure and ground state.", "The gap in r²SCAN+rVV10 is typically 20 to 30% too narrow, by our tests.", "With spin–orbit coupling a gap in r²SCAN+rVV10 is usually too narrow, so it needn't be nearer the real one than the gap without."], "caution": "The crystal's structure or ground state is in some doubt; see the notes after the results.", "structure": {"origin_choice": 2, "cell": {"a": 5.278, "c": 8.508}, "sites": [["Cs", "2c", 0.25, 0.25, 0.3449], ["Na", "2a", 0.75, 0.25, 0], ["Te", "2c", 0.25, 0.25, 0.7998]], "relaxed_in": "r²SCAN+rVV10", "starting_structure": "a calculated one from the Materials Project"}, "values": {"host_band_gap_eV": 2.9, "stable_charges": [1, 0], "transition_levels": [{"charges": "+1/0", "above_valence_band_eV": 2.84, "below_conduction_band_eV": 0.06, "kind": "shallow donor"}], "formation_energy_with_fermi_level_at_valence_band_top_eV": {"+1": -1.11, "0": 1.73}, "formation_energy_with_fermi_level_in_mid_gap_eV": 0.34, "growth_for_these_energies": {"favours_the_defect": "most", "chemical_potentials_from_elements_at_0_K_eV": {"Cs": -0.05}, "in_equilibrium_with": ["elemental Na", "solid Cs₂Te from the Materials Project"]}, "opposite_growth": {"chemical_potentials_from_elements_at_0_K_eV": {"Cs": -1.93}, "in_equilibrium_with": ["solid Cs₂Te₂ from the Materials Project", "solid Na₂Te from the Materials Project"], "adds_to_formation_energy_eV": 1.88}}, "ground_state": {"method": "r²SCAN+rVV10", "program": "our DFT code", "energy_above_hull_meV_per_atom": 0, "magnetic_order": "none"}, "notes_on_the_results": {"notes": ["Aligned by the mean electrostatic potential, HSE06's valence-band top lies 0.28 eV below r²SCAN+rVV10's, and its conduction-band bottom 0.02 eV above r²SCAN+rVV10's, whose gap is 2.59 eV with the supercell's settings. These values leave out spin–orbit coupling, which narrows the ground state's gap by 0.25 eV. Unless it is said below, a deep level stays put while those edges move, so its depth changes by that edge's shift.", "The level (+1/0) is shallow: no deeper state of its electron was found by a search that began in PBEsol, and a hydrogen-like model with a calculated band mass of 0.25 free-electron masses binds it by roughly 0.061 eV.", "At a charge of +1, it has 4 Cs at 3.50 Å, 4 Te at 3.59 Å and 2 Na at 4.22 Å.", "From its element at 0 K, whatever else that would form, it costs 0.05 eV less.", "With the Fermi level less than 1.11 eV above the valence-band top its energy is below zero, so it would form until it had pushed the Fermi level back.", "The remaining notes are on the crystal's structure and ground state.", "Learned potentials relaxed some other structures of this formula and put them higher, and DFT didn't calculate them, so one may still be lower."], "on_the_method": {"known_error": "This sort of defect wasn't checked systematically, but donors' levels deeper than 0.1 eV were 0.4 eV from measured ones on average, and anion vacancies' 0.6 eV; formation energies were 0.5 eV off for Schottky and Frenkel pairs, nearly all in halides, and a like calculation of neutral oxygen vacancies was 0.8 eV off."}}, "run_times": {"this_property": ["Our DFT code, r²SCAN single point, 2 runs (6 atoms): 7 s (36 k-points) and 8 s (150 k-points) on 4 vCPUs (AMD EPYC).", "Our DFT code, r²SCAN single point with band energies, 2 runs (6 atoms, 36 k-points): 8 s (bands at 12 k-points) and 12 s (bands at 46 k-points) on 4 vCPUs (AMD EPYC).", "Our DFT code, HSE06 single point with band energies (6 atoms, 75 k-points, bands at 2 k-points): 43 s on 16 vCPUs (Intel Xeon).", "Our DFT code, r²SCAN single point with band energies (6 atoms, 72 k-points, bands at 4 k-points): 13 s on 4 vCPUs (Intel Xeon).", "Our DFT code, r²SCAN DFPT Γ-point phonons, permittivity and Born charges with their ground state (6 atoms, 64 k-points, further k-points of its own for the field's response): 15 s on 16 vCPUs (AMD EPYC).", "pydefect, finite-size charge corrections, 6 runs: 2 to 4 s each on 4 vCPUs (Intel Xeon), summing to 16 s.", "Its runs, timed or not, include those on the perfect crystal, and any on an element, but not those behind its hull of competing phases."]}}